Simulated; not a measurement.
{"formula": "Zr6CCl14", "space_group": "Cmce", "property": "orbital make-up of the electronic states", "method": {"name": "r²SCAN, with Löwdin's projections of the states", "program": "our DFT code", "known_error": "In our tests on 61 crystals, our DFT code and VASP agreed within 0.05 eV on a centre and 1 point on a share nine times in ten, but another choice of orbitals often changes a share by 10 to 60% of itself, and typically moves a centre by 0.1 eV, or by 0.3 for an early metal's d and 0.7 for a metal's p."}, "notes": ["Our DFT code projects the states on free atoms' orbitals, made orthogonal by Löwdin's method, and our own script averages over energy, so counts and shares are approximate.", "A shell's centre is the mean energy of the middle 80% of its filled states, over all its element's atoms, and its marks are the means around their 10% and 90% points. Its count includes its share of the bonds, so a formally empty shell has one too.", "Energies are from the valence-band top, and states are counted down to −17 eV. A shell may have gaps between its marks, so its centre is a mean and needn't be a level. Weight in a distant band can pull a mark far out, and the centre too.", "The shares of the highest filled and the lowest empty state are means over any states that are degenerate with them. Those within 0.3 eV can differ, since a flatter band nearby can outweigh that state.", "The rest of the states lies in shells that aren't named, such as most elements' outer s, or in no orbital, as between the atoms. Most metals' empty p shells aren't projected on, so their neighbours' counts and shares take in part of that weight.", "The remaining notes are on the crystal's structure and ground state.", "The gap of a halide in r²SCAN is typically 25 to 35% too narrow, by our tests."], "values": {"filled_shells": {"Zr 4d": {"electrons_per_atom": 2.7, "centre_eV": null, "lower_mark_eV": null, "upper_mark_eV": -0.1}, "C 2p": {"electrons_per_atom": 3.2, "centre_eV": -3.32, "lower_mark_eV": -4.7, "upper_mark_eV": -2.7}, "Cl 3p": {"electrons_per_atom": 5.4, "centre_eV": -4.17, "lower_mark_eV": -5.5, "upper_mark_eV": -2.8}}, "shares_within_0.3_eV_of_the_valence_band_top_percent": {"Zr 4d": 86, "Cl 3p": 11, "the rest": 3}, "shares_within_0.3_eV_of_the_conduction_band_bottom_percent": {"Zr 4d": 69, "Cl 3p": 25, "the rest": 6}, "shares_of_the_highest_filled_state_percent": {"Zr 4d": 81, "Cl 3p": 16, "the rest": 4}, "shares_of_the_lowest_empty_state_percent": {"Zr 4d": 70, "Cl 3p": 23, "the rest": 7}}, "structure": {"cell": {"a": 14.171, "b": 12.741, "c": 11.577}, "sites": [["Zr", "8f", 0, 0.1466, 0.106], ["Zr", "16g", 0.1157, 0.0696, 0.8829], ["C", "4a", 0, 0, 0], ["Cl", "8d", 0.2504, 0, 0], ["Cl", "8e", 0.25, 0.3493, 0.25], ["Cl", "8f", 0, 0.1579, 0.7376], ["Cl", "16g", 0.1237, 0.0883, 0.2486], ["Cl", "16g", 0.1243, 0.242, 0.991]], "relaxed_in": "r²SCAN", "starting_structure": "a measured one from the Crystallography Open Database"}, "ground_state": {"method": "r²SCAN", "program": "our DFT code", "energy_above_hull_meV_per_atom": 0, "magnetic_order": "none"}, "notes_on_the_results": {"notes": ["Part of Zr 4d lies far down, among the s bands, which pull its lower mark down to −10.3 eV, and can pull its centre too, which comes out at −3.34 eV, so neither is given as a value."]}, "run_times": {"this_property": ["Our DFT code, r²SCAN single point with density of states (42 atoms, 3×3×3 k-mesh, 180-point k-mesh for the density of states): 1.8 min on 16 vCPUs (AMD EPYC)."]}}